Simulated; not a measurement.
{"formula": "C14H20N2O2", "space_group": "P2_1/c", "property": "relaxed structure and formation energy", "method": {"name": "r²SCAN+rVV10", "program": "dft", "known_error": "On molecular and organic crystals with hydrogen in our tests, none with a Hubbard U, it put 14 formation energies 0.1 eV per atom below their measured enthalpies, and made volumes 5% too small, on average. Its competing phases and elements may have used any of our builds. Put on one zero, their energies agreed within 0.13 meV per atom in nine of ten, but about one magnetic run in fifty ended in another state."}, "notes": ["The hull is built from a list of measured and predicted phases of these elements, in the same method. Most of those were relaxed by a learned potential and then loosely by DFT, which in a few left the potential's cell as it was.", "The formation energy leaves out zero-point energy, which matters with so much hydrogen.", "The cohesive energy is relative to free atoms, and not to free molecules.", "An organic compound can lie far above the hull and still keep, since its bonds change only over high barriers.", "The groups are judged by their atoms' distances, and leave out bonds to metals.", "A label such as C1 counts that element's sites, in the structure's order.", "The formation energy is relative to graphite, H₂ molecules, O₂ molecules and N₂ molecules.", "Our list of phases has no other structure of this formula, so none was compared.", "In a crystal of molecules, the gap in r²SCAN+rVV10 was typically 35 to 45% narrower than by G₀W₀ in our tests."], "structure": {"cell": {"a": 6.721, "b": 8.019, "c": 11.122, "beta": 91.86}, "sites": [["C", "4e", 0.0209, -0.0038, 0.1763], ["C", "4e", 0.0766, 0.5075, 0.2035], ["C", "4e", 0.2513, 0.6139, 0.4227], ["C", "4e", 0.3334, 0.0976, 0.515], ["C", "4e", 0.361, 0.6323, 0.3067], ["C", "4e", 0.397, 0.5058, 0.1103], ["C", "4e", 0.4334, 0.1038, 0.4078], ["H", "4e", 0.0135, 0.124, 0.867], ["H", "4e", 0.028, 0.0993, 0.6498], ["H", "4e", 0.0262, 0.6215, 0.1564], ["H", "4e", 0.1821, 0.0071, 0.1891], ["H", "4e", 0.206, 0.1788, 0.5249], ["H", "4e", 0.2866, 0.4924, 0.4644], ["H", "4e", 0.2953, 0.7136, 0.4847], ["H", "4e", 0.3402, 0.7602, 0.2717], ["H", "4e", 0.3796, 0.1909, 0.3396], ["H", "4e", 0.48, 0.1166, 0.1729], ["O", "4e", 0.0421, 0.6264, 0.4025], ["N", "4e", 0.2944, 0.5079, 0.2188]], "relaxed_in": "r²SCAN+rVV10", "before_relaxation": {"source": "a measured one from the Crystallography Open Database", "space_group": "P2_1/c", "cell": {"a": 6.941, "b": 8.141, "c": 11.212, "beta": 90.99}, "sites": [["C", "4e", 0.0147, 0.0129, 0.1798], ["C", "4e", 0.0846, 0.522, 0.2014], ["C", "4e", 0.2515, 0.618, 0.4198], ["C", "4e", 0.3381, 0.0949, 0.5161], ["C", "4e", 0.3617, 0.6335, 0.305], ["C", "4e", 0.398, 0.5085, 0.1089], ["C", "4e", 0.4381, 0.1039, 0.41], ["H", "4e", 0.0102, 0.096, 0.8566], ["H", "4e", 0.0398, 0.0695, 0.6498], ["H", "4e", 0.0504, 0.6266, 0.1612], ["H", "4e", 0.1555, 0.024, 0.1929], ["H", "4e", 0.2265, 0.1607, 0.5257], ["H", "4e", 0.2766, 0.5087, 0.4555], ["H", "4e", 0.2978, 0.7024, 0.4771], ["H", "4e", 0.3438, 0.7453, 0.2718], ["H", "4e", 0.394, 0.1764, 0.349], ["H", "4e", 0.4991, 0.1171, 0.1783], ["O", "4e", 0.0501, 0.6378, 0.4], ["N", "4e", 0.2945, 0.5122, 0.218]]}}, "values": {"formation_energy_eV_per_atom": -0.148, "energy_above_hull_meV_per_atom": 185, "cohesive_energy_eV_per_atom": 4.62, "band_gap_eV": 3.23, "gap_is_direct": true, "least_direct_gap_eV": 3.23, "density_g_per_cm3": 1.38, "volume_Å3_per_atom": 7.88, "magnetic_order": "none", "covalent_groups_of_non_metals_per_formula_unit": {"C14H20N2O2": 1}, "dimensions_of_bonding": 0, "is_polar": false, "nearest_neighbours_Å": {"C–H": 1.08, "C–C": 1.39, "C–N": 1.41, "C–O": 1.42}, "neighbours": {"C1 and C3": "2 H at 1.09 to 1.10 Å (109° apart), 1 O at 1.42 Å and 1 C at 1.51 Å (O–C–C 111 to 112°)", "C2 and C5": "2 H at 1.09 to 1.10 Å (107 to 108° apart), 1 N at 1.46 to 1.47 Å and 1 C at 1.51 Å (N–C–C 111°)", "C4 and C7": "1 H at 1.08 Å and 2 C at 1.39 to 1.40 Å (C–C–C 121 to 122°)", "C6": "2 C at 1.40 Å and 1 N at 1.41 Å", "H1, H2, H3, H4, H5, H6, H7, H8, H9 and H10": "1 C at 1.08 to 1.10 Å", "O": "2 C at 1.42 Å (109° apart)", "N": "3 C (1 at 1.41, 1 at 1.46 and 1 at 1.47 Å)"}, "lowest_mixture_of_other_formulas": [{"formula": "NH3·H2O", "space_group": "Pbca", "share_of_atoms": 0.368, "formation_energy_eV_per_atom": -0.675}, {"formula": "CH4", "space_group": "I-43m", "share_of_atoms": 0.329, "formation_energy_eV_per_atom": -0.258, "structure_is_from": "the Materials Project"}, {"formula": "C", "share_of_atoms": 0.303}], "energy_above_that_mixture_meV_per_atom": 185}, "measured": ["Measured at 173 K: a = 6.941 Å, b = 8.141 Å, c = 11.212 Å and β = 90.99° (Quail et al., Acta Crystallographica E, 2005; COD 2205200). The relaxed volume is 5.4% smaller. In the measured cell, the relaxed fractional coordinates put every atom but H within 0.15 Å of its measured place, and every H within 0.26 Å. A measured place of H is often rough, above all where it was found with X-rays, which hardly see H and put it too near the atom that it is bonded to."], "notes_on_the_results": {"notes": ["DFT reaches this structure both by itself and after a learned potential has taken the relaxation's first steps. No distortion of lower symmetry was looked for, except any that an order of spins or orbitals brings, so the crystal may be unstable against one.", "Its volume ends 5% smaller than in the measured structure from which it began. The calculation leaves out thermal and zero-point expansion.", "The strongest bonds, judged by their lengths, form separate C₁₄H₂₀O₂N₂ groups, and the shortest contact between those is H–H at 2.07 Å. Between atoms other than H it is O–O at 3.04 Å.", "No moments survive from a start with parallel spins.", "The band gap is direct, at the zone-boundary point k = (0.5, 0, 0). The valence bands are as high at the zone-boundary point k = (0.5, 0.5, −0.5), to within 0.01 eV. Here k is in the reciprocal axes of the conventional cell."]}, "run_times": {"relaxation_and_ground_state": ["The learned potential PET-MAD, first guess at the structure, which DFT may not use (76 atoms): 61 s on 4 vCPUs (AMD EPYC).", "r²SCAN+rVV10 single point, 2 runs (76 atoms, spin-polarised): 11 s (18 k-points) and 17 s (16 k-points) on 16 vCPUs (AMD EPYC).", "r²SCAN+rVV10 relaxation, 5 runs (76 atoms): from 9 s (18 k-points, 2 steps) to 50 s (16 k-points, 18 steps) on 16 vCPUs (AMD EPYC), summing to 1.8 min.", "r²SCAN+rVV10 single point with band energies, 3 runs (76 atoms, 18 k-points): from 9 s (bands at 17 k-points) to 26 s (bands at 76 k-points) on 16 vCPUs (AMD EPYC), summing to 50 s.", "Together these used 54 vCPU-minutes."]}}